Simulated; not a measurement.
{"formula": "Cs2LiAsBr6", "space_group": "Fm-3m", "property": "refractive index and optical absorption", "method": {"name": "r²SCAN+rVV10 by independent particles, moved to HSE06's gap, without excitons, local fields, phonons or spin–orbit coupling", "program": "dft", "known_error": "In our tests on 54 crystals with direct gaps over 1.2 eV, it missed the refractive index measured below the gap by 3% on average, while Abbe numbers were about a quarter too high, and absorption near the edge was often only half the measured."}, "notes": ["The onsets share the error of HSE06's gap. In our tests on 150 semiconductors to which it gave 1 to 4 eV, HSE06 missed the measured gap by 0.3 eV on average, and was up to about 1 eV too narrow in ionic ones.", "The remaining notes are on the crystal's structure and ground state.", "The gap of a halide in r²SCAN+rVV10 is typically 25 to 35% too narrow, by our tests."], "structure": {"cell": {"a": 10.753}, "sites": [["Cs", "8c", 0.25, 0.25, 0.25], ["Li", "4a", 0, 0, 0], ["As", "4b", 0.5, 0.5, 0.5], ["Br", "24e", 0.2537, 0, 0]], "relaxed_in": "r²SCAN+rVV10", "starting_structure": "a calculated one from the Open Quantum Materials Database"}, "values": {"refractive_index_at_long_wavelengths": 2.12, "electronic_permittivity": 4.51, "refractive_index_at_589_nm": 2.26, "abbe_number": 10, "onset_of_direct_absorption_at_1_per_μm_eV": 3.46, "onset_above_band_gap_eV": 0.46, "onset_of_direct_absorption_at_10_per_μm_eV": 3.49, "direct_absorption_at_589_nm_per_μm": 0, "efficiency_of_an_ideal_solar_cell_0.5_μm_thick_by_direct_absorption_percent": 1.2}, "ground_state": {"method": "r²SCAN+rVV10", "program": "dft", "energy_above_hull_meV_per_atom": 24, "magnetic_order": "none"}, "notes_on_the_results": {"notes": ["Every transition is moved up by 0.49 eV, which makes the least direct gap 3.46 eV, as in HSE06. The band gap in HSE06 is 3.01 eV, and without phonons nothing is absorbed between the two.", "The transition across r²SCAN+rVV10's least direct gap, at L, is allowed: its Kane energy 2|p|²/m is 1.69 eV, as a mean over polarisations.", "Up to 10 eV, the mean ε₂, smoothed by 0.1 eV, has peaks of 6.6 at 4.1 eV, 6.1 at 4.9 eV and 5.3 at 8.4 eV.", "Sunlight (AM1.5G) offers 1.8 mA/cm² above the band gap of 3.01 eV, of which a film 500 nm thick on a mirror, with no reflection at its front, absorbs 0.5 by direct transitions. With only the radiative loss of a perfect absorber with that gap, a film's efficiency would be 1.2%. With so indirect a gap a real film also absorbs with a phonon's help, as silicon does, and could be far more efficient."]}, "run_times": {"this_property": ["HSE06 single point with band energies, 2 runs (10 atoms, 3×3×3 k-mesh): 9 s (bands at 3 k-points) and 9 s (bands at 1 k-point) on 16 vCPUs (Intel Xeon).", "r²SCAN+rVV10 single point with independent-particle optics (10 atoms, 4×4×4 k-mesh, 94 bands, k·p interpolation between the k-points): 31 s on 4 vCPUs (Intel Xeon).", "r²SCAN+rVV10 single point with independent-particle optics (10 atoms, 4×4×4 k-mesh, 1 k-point for the optics, 23 empty bands): 23 s on 4 vCPUs (Intel Xeon).", "Together these used 8.4 vCPU-minutes."]}}